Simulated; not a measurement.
{"formula": "Lu6Mn23", "space_group": "Fm-3m", "property": "electric field gradients and quadrupole couplings", "method": {"name": "r²SCAN", "program": "dft", "known_error": "In our tests on 74 crystals, none a known magnet or with a U, 83 quadrupole couplings lay typically 10% from the measured ones, but small ones can be far off, and in four salts with nearly degenerate d orbitals Fe's Mössbauer splittings were mostly 1.6 to 3 times too large."}, "notes": ["The gradients are for atoms at rest. Vzz is the tensor's principal value of largest size. A coupling is the size of eQVzz/h, for the isotope's tabulated quadrupole moment Q (Stone, IAEA, INDC(NDS)-0833, 2021). A site's number counts its element's sites in the structure's order.", "Spin–orbit coupling is left out, which can move the gradients at and beside Lu. In our tests it moved some heavy elements' by next to nothing, and Bi's in Bi₂Se₃ by over half.", "The gradients are those of the magnetic state, whose order, uneven filling of the orbitals or slight distortion can give a site a gradient or an asymmetry that the structure's symmetry forbids. Where it makes a site's atoms differ, the largest is given. An NQR line leaves out the hyperfine field of that order, which would split it.", "The remaining notes are on the crystal's structure and ground state.", "r²SCAN can give a metal moments that are too large, or that the real one lacks, and can choose the wrong order.", "r²SCAN's large moments on Mn made several metals' volumes over 5% too large in our tests."], "caution": "Some of these results are doubtful; see the notes after them.", "structure": {"cell": {"a": 12.538}, "sites": [["Lu", "24e", 0.2975, 0, 0], ["Mn", "4a", 0, 0, 0], ["Mn", "24d", 0, 0.25, 0.25], ["Mn", "32f", 0.1192, 0.1192, 0.1192], ["Mn", "32f", 0.3232, 0.3232, 0.3232]], "relaxed_in": "r²SCAN", "starting_structure": "a calculated one from the Materials Project"}, "values": {"sites": {"Lu": {"Vzz_1e21_V_per_m2": 11.0, "asymmetry": 0.0, "isotope": "175Lu", "quadrupole_coupling_size_MHz": 925, "highest_NQR_line_MHz": 198}, "Mn1": {"Vzz_1e21_V_per_m2": 0.0}, "Mn2": {"Vzz_1e21_V_per_m2": -4.52, "asymmetry": 0.66, "Vzz_axis": "along ⟨100⟩", "isotope": "55Mn", "quadrupole_coupling_size_MHz": 36.0, "highest_NQR_line_MHz": 10.1}, "Mn3": {"Vzz_1e21_V_per_m2": -4.02, "asymmetry": 0.0, "Vzz_axis": "along ⟨111⟩ (towards a neighbouring Mn)", "isotope": "55Mn", "quadrupole_coupling_size_MHz": 32.1, "highest_NQR_line_MHz": 9.63}, "Mn4": {"Vzz_1e21_V_per_m2": 0.51, "asymmetry": 0.0, "Vzz_axis": "along ⟨111⟩", "isotope": "55Mn", "quadrupole_coupling_size_MHz": 4.03, "highest_NQR_line_MHz": 1.21}}}, "ground_state": {"method": "r²SCAN", "program": "dft", "energy_above_hull_meV_per_atom": 0, "magnetic_order": "ferrimagnetic"}, "notes_on_the_results": {"notes": ["By Löwdin's projections, Mn2's d orbitals hold 5.56 electrons, and dxy + dx²−y² − (dxz + dyz)/2 − dz² is −0.10, with z along the axis of Vzz; Mn3's d orbitals hold 5.56 electrons, and dxy + dx²−y² − (dxz + dyz)/2 − dz² is −0.12, with z along the axis of Vzz; Mn4's d orbitals hold 5.74 electrons, and dxy + dx²−y² − (dxz + dyz)/2 − dz² is −0.01, with z along the axis of Vzz. These counts move charge from anions to cations, so they compare only between sites with like neighbours, and to about 0.03 electron. A positive imbalance makes Vzz more positive, but uneven p orbitals, which aren't counted, often outweigh it.", "At Lu, a coarser mesh of k-points may change the gradient by up to a quarter, or by 0.04 × 10²¹ V/m² where it is small."]}, "run_times": {"this_property": ["r²SCAN single point with electric field gradients, 2 runs (29 atoms, spin-polarised): 58 s (5×5×5 k-mesh) and 80 s (6×6×6 k-mesh) on 16 vCPUs (AMD EPYC).", "r²SCAN single point (29 atoms, 6×6×6 k-mesh, spin-polarised): 1.9 min on 16 vCPUs (AMD EPYC).", "Together these used 67 vCPU-minutes."]}}